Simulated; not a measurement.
{"formula": "La4Ga3Al", "space_group": "Pmm2", "property": "magnetic ground state among collinear orders", "method": {"name": "r²SCAN", "program": "dft", "known_error": "On metals with no moment on V to Ni or in an f shell in our tests, it told rightly whether a magnet has a net moment or is an antiferromagnet in 4 of 7, gave moments to 7 of 18 that have no magnetic order, and made weak magnets' moments several times too large. Its competing phases and elements may have used any of our builds. Put on one zero, their energies agreed within 0.13 meV per atom in nine of ten, but about one magnetic run in fifty ended in another state."}, "notes": ["The moments are spins alone, and a site's is that within a sphere whose radius is about 0.4 of its atom's shortest bond.", "A label such as La2 counts that element's sites, in the structure's order."], "caution": "Some of these results are doubtful; see the notes after them.", "structure": {"cell": {"a": 4.271, "b": 4.624, "c": 11.52}, "sites": [["La", "1a", 0, 0, 0], ["La", "1b", 0, 0.5, 0.4933], ["La", "1c", 0.5, 0, 0.7149], ["La", "1d", 0.5, 0.5, 0.2182], ["Ga", "1a", 0, 0, 0.2909], ["Ga", "1b", 0, 0.5, 0.7858], ["Ga", "1c", 0.5, 0, 0.4233], ["Al", "1d", 0.5, 0.5, 0.9182]], "relaxed_in": "r²SCAN", "starting_structure": "a calculated one from the Alexandria database"}, "values": {"magnetic_order": "antiferromagnetic", "kind_of_order_is_decided_in_this_method": false, "net_moment_μB_per_formula_unit": 0.0, "site_moments_μB": {"La2": [0.01, -0.01], "La4": [0.06, -0.06], "Al": [0.01, -0.01]}, "list_of_orders": [{"order": "parallel spins", "energy_meV_per_magnetic_atom": 0}, {"order": "spins opposed in none of the La1–La1 pairs at 4.27 Å, none of the La4–La4 pairs at 4.62 Å and all of the La1–La4 pairs at 9.54 Å", "energy_meV_per_magnetic_atom": 0.4}, {"order": "the ground state's order (spins opposed in all of the La4–La4 pairs at 4.62 Å)", "energy_meV_per_magnetic_atom": 1.4}]}, "ground_state": {"method": "r²SCAN", "program": "dft", "energy_above_hull_meV_per_atom": 8}, "notes_on_the_results": {"notes": ["By their coarse meshes of k-points, the list's energies can be several meV off.", "The magnetic order is undecided, since the lowest states are too close to rank with confidence. One of them has a net moment of 0.6 μB per formula unit, and the values are for another. Spins are parallel out to 4.27 Å, and opposed in all of the La4–La4 pairs at 4.62 Å and in all at 6.30 Å. Each spin is spread over several atoms or lies between them. The spin density's absolute value adds up to 0.62 μB per formula unit, and the moments within atomic spheres, without their signs, to 0.08. The state that counts as parallel spins has a net moment of 0.55 μB per formula unit, though part of that state's own spin density is opposed, so that its absolute value adds up to 0.72. DFT often gives a metal weak moments that the real one lacks, so this one's may not be real.", "This is the lowest state found from 17 collinear starts. The list's distances and energies, per magnetic atom, are from rougher runs with fewer k-points, on the structure relaxed from parallel spins. With the full k-points, and relaxed only where that promised a gain, this state lies 3.9 meV per magnetic atom below parallel spins. Relaxing this order promised next to no gain, so its structure is the one to which the parallel start relaxed. Most of the moment lies outside the spheres of the atoms that count as magnetic, so these energies aren't couplings between those atoms' spins. The list leaves out the starts that lost their opposed spins, or that were compared only on other k-points, and some higher states. In the rougher runs, another order lay lower, but it lost its opposed spins with the full k-points, so the pattern of the opposed spins is in doubt. The atoms that count as magnetic here are 1/4 of the La.", "Another opposed order of its spins, which wasn't relaxed, may lie as low, and would have somewhat different moments and bands."]}}